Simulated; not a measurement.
{"formula": "SrSc2(SeO3)4", "space_group": "P-1", "property": "point defect", "of": {"defect": "O vacancy", "site": ["O", "2i", 0.1489, 0.6528, 0.8983]}, "method": {"name": "HSE06 supercell at one k-point, with the atoms held where r²SCAN left them after a search in PBEsol, and corrected for its size", "program": "VASP 6.6.1, with our DFT code for the band gap and the permittivities, and pydefect 0.10.1 for the correction", "known_error": "Seven anion vacancies' levels were 0.5 eV from measured ones on average."}, "notes": ["Only the nearest neighbours are listed, so longer bonds may be left out.", "The remaining notes are on the crystal's structure and ground state.", "The gap in r²SCAN is typically 20 to 30% too narrow, by our tests."], "caution": "Some of these results are doubtful; see the notes after them.", "structure": {"cell": {"a": 5.323, "b": 7.026, "c": 7.769, "alpha": 85.86, "beta": 89.14, "gamma": 84.6}, "sites": [["Sr", "1a", 0, 0, 0], ["Sc", "1b", 0, 0, 0.5], ["Sc", "1e", 0.5, 0.5, 0], ["Se", "2i", 0.0111, 0.5472, 0.7337], ["Se", "2i", 0.478, 0.1924, 0.6921], ["O", "2i", 0.023, 0.7098, 0.5642], ["O", "2i", 0.1489, 0.6528, 0.8983], ["O", "2i", 0.2365, 0.9385, 0.2835], ["O", "2i", 0.2837, 0.0168, 0.6795], ["O", "2i", 0.3016, 0.4285, 0.2198], ["O", "2i", 0.4161, 0.2388, 0.9029]], "relaxed_in": "r²SCAN", "starting_structure": "a guess, made by putting other elements into another crystal's structure, and relaxing or resizing it with learned potentials"}, "values": {"host_band_gap_eV": 5.63, "stable_charges": null, "transition_levels": [{"charges": "+2/+1", "above_valence_band_eV": 2.03, "below_conduction_band_eV": 3.6}, {"charges": "+1/0", "above_valence_band_eV": 2.54, "below_conduction_band_eV": 3.09}, {"charges": "0/-2", "above_valence_band_eV": null, "below_conduction_band_eV": null}]}, "ground_state": {"method": "r²SCAN", "program": "our DFT code", "energy_above_hull_meV_per_atom": 2, "magnetic_order": "none"}, "notes_on_the_results": {"notes": ["Charges from +2 to −2 were calculated, in a supercell of 76 atoms whose images lie 10.6 Å apart. There, at one mean-value k-point, away from Γ, VASP relaxed twelve defect structures with PBEsol, and then, with r²SCAN, the best at each charge that the defect held. A relaxation stops, often at its first step in the second functional, once it is predicted to gain under 4 meV more in the first or 8 meV in the second, and that gain is counted. One that runs out of steps may have up to 50 meV left. The size correction (after Kumagai and Oba) uses a static permittivity of 9 to 46 by axis. Of three sites it is on the one that is lowest at a charge of +2, by 0.16 and 0.37 eV in PBEsol. Its other charges were started only there, and on another site its levels may differ. Of the six sites that O has, only three were calculated.", "VASP then ran HSE06 on five of the defect's structures and on the perfect cell, with the atoms held. Those are the states that were stable in r²SCAN or might become so, and the hybrid hasn't tested any other charge. The valence-band top is the perfect cell's highest level, moved by r²SCAN's step from its k-point to the true top, and the gap of 5.6 eV is HSE06's by our DFT code.", "The study in r²SCAN has these doubts. At a charge of −2, but for the move of the conduction-band bottom to HSE06's, electrons are bound hardly more deeply than in the perfect crystal, if at all, and may lie on the host. So that charge isn't counted. Whether a charge more negative than 0 is stable isn't known, since that turns on an energy that this method can't give. The hybrid ran only on its structures, so a level beside a charge of −2 isn't settled here either.", "As the Fermi level rises through the gap, the defect's charge seems to go from +2 to +1, then 0, then −2. (+2/+1) lies 2.03 eV above the valence-band top and 3.60 eV below the conduction-band bottom. (+1/0) lies 2.54 eV above the valence-band top and 3.09 eV below the conduction-band bottom. (0/−2) isn't settled, and came out 3.80 eV above the valence-band top and 1.83 eV below the conduction-band bottom. It takes more than one electron at once (negative U), and there the charge −1 lies 0.82 eV higher.", "Counting from the valence-band top, the study from r²SCAN's energies, in the same gap, has (+2/+1) at 1.97 eV; (+1/0) at 2.49 eV; (0/−2) at 3.65 eV. Not all of that study's levels are settled.", "At a charge of +2, its nearest Se (at first 1.73 Å away) moves about 0.8 Å outwards. At a charge of +1, with one unpaired electron and 75% of the atoms' spin on one Se and one O, its nearest Se (at first 1.73 Å away) moves about 0.05 Å inwards. At a charge of 0, its nearest Se (at first 1.73 Å away) moves about 0.2 Å inwards. At a charge of −2, one O atom nearby moves 1.2 Å away from the site, and then has 1 Se at 1.88 Å and 1 Sc at 1.95 Å.", "HSE06 often makes so wide a gap too narrow, by a few tenths of an eV or, in the widest, by over 2 eV, so levels may lie further from one edge or both than is given, and one just inside the true gap may be missed."]}, "run_times": {"this_property": ["Our DFT code, r²SCAN single point (19 atoms, 36 k-points): 10 s on 4 vCPUs (Intel Xeon).", "Our DFT code, HSE06 single point with band energies (19 atoms, 24 k-points, bands at 4 k-points): 1.9 min on 16 vCPUs (AMD EPYC).", "Our DFT code, r²SCAN single point with band energies (19 atoms, 64 k-points, bands at 4 k-points): 9 s on 16 vCPUs (AMD EPYC).", "Our DFT code, r²SCAN DFPT Γ-point phonons, permittivity and Born charges with their ground state (19 atoms, 36 k-points, further k-points of its own for the field's response): 46 s on 16 vCPUs (AMD EPYC).", "pydefect, finite-size charge corrections, 18 runs: 2 to 5 s each on 4 vCPUs, summing to 50 s.", "Its runs, timed or not, include those on the perfect crystal, and the semilocal search for the defect's structures."]}}